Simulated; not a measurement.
{"formula": "PtC10N2H8Br2Cl2", "space_group": "P-1", "property": "refractive index and optical absorption", "method": {"name": "r²SCAN+rVV10 by independent particles, moved to HSE06's gap, without excitons, local fields, phonons or spin–orbit coupling", "program": "dft", "known_error": "In our tests on three crystals of molecules or rare-gas atoms the refractive index was 6 to 9% too high, partly because their relaxed cells are denser than the measured ones."}, "notes": ["If p, d or f levels of Pt form a band edge, spin–orbit coupling mixes them, which can brighten a weak or forbidden transition, though not one that parity forbids, and can shrink the spread between polarisations.", "If this gap lies between the filled and the empty d levels of Pt, excitations within that shell can absorb light far below it.", "The onsets rest on HSE06's gap, which is too narrow in such crystals, and leave out excitons, which lower a real edge and so take back much of that error, or reverse it. In our two tests, that gap lay 0.3 and 0.4 eV above the measured edge of absorption.", "Coordinates of k are in the reciprocal axes of the conventional cell.", "The remaining notes are on the crystal's structure and ground state.", "In a crystal of molecules, the gap in r²SCAN+rVV10 was typically 35 to 45% narrower than by G₀W₀ in our tests.", "With spin–orbit coupling a gap in r²SCAN+rVV10 is usually too narrow, so it needn't be nearer the real one than the gap without."], "caution": "Some of these results are doubtful; see the notes after them.", "values": {"refractive_index_at_long_wavelengths": 1.92, "electronic_permittivity": 3.7, "refractive_index_at_589_nm": 1.99, "refractive_index_at_589_nm_by_polarisation": {"nearly perpendicular to the bc plane": 1.72, "at 5° from b": 2.04, "at 11° from c": 2.17}, "birefringence_at_long_wavelengths": 0.392, "birefringence_at_589_nm": 0.444, "abbe_number": 20, "onset_of_direct_absorption_at_1_per_μm_eV": 4.01, "onset_above_band_gap_eV": 0.75, "onset_of_direct_absorption_at_10_per_μm_eV": 4.07, "direct_absorption_at_589_nm_per_μm": 0, "efficiency_of_an_ideal_solar_cell_0.5_μm_thick_by_direct_absorption_percent": 0.9}, "structure": {"cell": {"a": 3.891, "b": 8.312, "c": 10.11, "alpha": 89.06, "beta": 81.56, "gamma": 78.19}, "sites": [["N", "2i", 0.0379, 0.8256, 0.1397], ["H", "2i", 0.0602, 0.5647, 0.8156], ["H", "2i", 0.1288, 0.3328, 0.9795], ["H", "2i", 0.1468, 0.4813, 0.3987], ["H", "2i", 0.1913, 0.9755, 0.272], ["Pt", "1a", 0, 0, 0], ["C", "2i", 0.0013, 0.5527, 0.2061], ["C", "2i", 0.0355, 0.3215, 0.8851], ["C", "2i", 0.1106, 0.5791, 0.327], ["C", "2i", 0.1369, 0.8549, 0.2576], ["C", "2i", 0.1702, 0.7335, 0.353], ["Br", "2i", 0.2839, 0.7815, 0.5216], ["Cl", "2i", 0.371, 0.8169, 0.8457]], "relaxed_in": "r²SCAN+rVV10", "starting_structure": "a measured one from the Crystallography Open Database"}, "ground_state": {"method": "r²SCAN+rVV10", "program": "dft", "energy_above_hull_meV_per_atom": 287, "magnetic_order": "none"}, "notes_on_the_results": {"notes": ["Every transition is moved up by 1.03 eV, which makes the least direct gap 3.30 eV, as in HSE06. The band gap in HSE06 is 3.26 eV, and without phonons nothing is absorbed between the two.", "The transition across r²SCAN+rVV10's least direct gap, at the zone-boundary point k = (0.5, 0, 0), is forbidden or nearly so: its Kane energy 2|p|²/m is under 0.01 eV. The first transition at that point whose mean Kane energy is 1 eV or more lies 2.50 eV higher.", "Direct absorption that is under 1 per μm, but can still matter in a thick piece, begins at the least direct gap of 3.30 eV.", "Some polarisation reaches 1 per μm at 3.34 eV, and each has done so by 4.02 eV. But they don't all reach it at once until 4.18 eV.", "Up to 10 eV, the mean ε₂, smoothed by 0.1 eV, has 5 peaks, of which the lowest in energy and the most prominent are 2.1 at 4.2 eV, 2.6 at 4.6 eV, 5.6 at 5.9 eV and 4.7 at 6.8 eV.", "Spin–orbit coupling, which is left out, narrows the least direct gap by 0.29 eV, and may move the onsets by as much."]}, "run_times": {"this_property": ["HSE06 single point with band energies (25 atoms, 36 k-points, bands at 5 k-points): 25 s on 16 vCPUs (AMD EPYC).", "r²SCAN+rVV10 single point with independent-particle optics (25 atoms, 56 k-points, 128 bands, k·p interpolation between the k-points): 26 s on 16 vCPUs (AMD EPYC).", "r²SCAN+rVV10 single point with independent-particle optics (25 atoms, 56 k-points, 1 k-point for the optics, 40 empty bands): 17 s on 16 vCPUs (AMD EPYC).", "Together these used 18 vCPU-minutes."]}}